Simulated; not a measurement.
{"formula": "MgCoSn", "space_group": "P4/nmm", "property": "altermagnetism and spin splitting", "method": {"name": "r²SCAN", "program": "dft", "known_error": "Its classing of a given order agreed with a second analysis for all 137 antiferromagnets in our tests, so it is as sure as the calculated order and structure."}, "notes": ["In the calculated order, spins are opposed in half of the Co–Co pairs at 3.00 Å and in all at 4.24 Å. The real crystal's pattern can be another.", "The values leave out spin–orbit coupling.", "The remaining notes are on the crystal's structure and ground state.", "r²SCAN puts the magnetic metals Cr, Fe and Co too low in energy beside many of their compounds, so one that has been made can seem unstable, most of all where that element is among its competing phases. r²SCAN puts grey tin, the reference for Sn, about 0.1 eV per atom too far below white tin, the metal (against the real difference in Mehl et al., arXiv:2010.07168). So a metal's formation energy can be about 0.1 eV too high for each Sn atom, as our fit to measured intermetallics also finds, with a wide scatter. That changes its energy above the hull only where elemental Sn is a competing phase.", "r²SCAN can give a metal moments that are too large, or that the real one lacks, and can choose the wrong order."], "caution": "The crystal's structure or ground state is in some doubt; see the notes after the results.", "structure": {"origin_choice": 2, "cell": {"a": 4.237, "c": 6.196}, "sites": [["Mg", "2c", 0.25, 0.25, 0.2798], ["Co", "2a", 0.75, 0.25, 0], ["Sn", "2c", 0.25, 0.25, 0.7608]], "relaxed_in": "r²SCAN", "starting_structure": "a calculated one from the Alexandria database"}, "values": {"is_altermagnet": false, "largest_spin_moment_within_a_sphere_μB": 1.15}, "ground_state": {"method": "r²SCAN", "program": "dft", "energy_above_hull_meV_per_atom": 85, "magnetic_order": "antiferromagnetic"}, "notes_on_the_results": {"notes": ["It isn't an altermagnet, since a translation takes one spin's atoms to the other's, which makes the two spins' bands the same at every k-point. None of the orders that were searched is one.", "The remaining notes are on the crystal's structure and ground state.", "In its magnetic order, a distortion strains the crystal by up to 1.0%, which is averaged out in the structure that is given."]}}